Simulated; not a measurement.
{"formula": "LaCo2Zn3", "space_group": "Pmma", "property": "relaxed structure and formation energy", "method": {"name": "r²SCAN", "program": "dft", "known_error": "On magnetic metals in our tests, it missed measured formation enthalpies by 0.08 eV per atom and volumes by 2% on average. Its competing phases and elements may have used any of our builds. Put on one zero, their energies agreed within 0.13 meV per atom in nine of ten, but about one magnetic run in fifty ended in another state."}, "notes": ["A learned potential took the relaxation's first steps, and DFT finished it. No distortion of lower symmetry was looked for, except any that an order of spins or orbitals brings, so the crystal may be unstable against one.", "The hull is built from a list of measured and predicted phases of these elements, in the same method. Most of those were relaxed by a learned potential and then loosely by DFT, which in a few left the potential's cell as it was.", "In our tests the cohesive energies of 22 transition metals missed by 0.4 eV per atom on average, and a compound carries its elements' errors in proportion.", "The states at the Fermi level are averaged over about 0.1 eV.", "A label such as Zn1 counts that element's sites, in the structure's order.", "The formation energy is relative to double hcp La, ferromagnetic fcc Co (lower in r²SCAN than its usual form) and hcp Zn.", "r²SCAN puts the magnetic metals Cr, Fe and Co too low in energy beside many of their compounds, so one that has been made can seem unstable, most of all where that element is among its competing phases. In our tests, the formation energies of CoSb, Co₂P, Zr₂Co, HfCo₂, FeGe, FeSi and Cr₃Si lay about 0.1 to 0.2 eV per atom above measured ones, but those of Pt's alloys with Cr or Fe (CrPt₃, FePt, FePt₃ and Fe₃Pt) lay about as far below.", "r²SCAN can give a metal moments that are too large, or that the real one lacks, and can choose the wrong order."], "structure": {"cell": {"a": 8.879, "b": 4.173, "c": 5.365}, "sites": [["La", "2e", 0.25, 0, 0.2494], ["Co", "4i", 0.0997, 0, 0.7602], ["Zn", "2b", 0, 0.5, 0], ["Zn", "2d", 0, 0.5, 0.5], ["Zn", "2f", 0.25, 0.5, 0.7461]], "relaxed_in": "r²SCAN", "before_relaxation": {"source": "a calculated one from the Alexandria database", "space_group": "P6/mmm", "cell": {"a": 5.29, "c": 4.042}, "sites": [["La", "1a", 0, 0, 0], ["Co", "2c", "1/3", "2/3", 0], ["Zn", "3g", 0.5, 0, 0.5]]}}, "values": {"formation_energy_eV_per_atom": -0.122, "energy_above_hull_meV_per_atom": 134, "cohesive_energy_eV_per_atom": 3.09, "band_gap_eV": 0.0, "states_at_fermi_level_per_eV_per_atom": 0.48, "unenhanced_sommerfeld_coefficient_mJ_per_K2_per_mol_of_atoms": 1.13, "density_g_per_cm3": 7.57, "volume_Å3_per_atom": 16.56, "magnetic_order": "antiferromagnetic", "kind_of_order_is_decided_in_this_method": true, "net_moment_μB_per_formula_unit": 0.0, "dimensions_of_bonding": 3, "is_polar": false, "nearest_neighbours_Å": {"Co–Zn": 2.48, "Zn–Zn": 2.58, "La–Co": 2.94}, "neighbours": {"La": "6 Co (2 at 2.94, 2 at 3.05 and 2 at 3.10 Å) and 12 Zn (8 at 3.33, 2 at 3.38 and 2 at 3.41 Å)", "Co": "6 Zn (2 at 2.48, 2 at 2.61 and 2 at 2.66 Å), 2 Co at 2.67 and 3.12 Å and 3 La (1 at 2.94, 1 at 3.05 and 1 at 3.10 Å)", "Zn1": "4 Zn (2 at 2.60 and 2 at 2.68 Å), 4 Co at 2.61 Å and 4 La at 3.33 Å [icosahedron]", "Zn2": "4 Zn (2 at 2.58 and 2 at 2.68 Å), 4 Co at 2.66 Å and 4 La at 3.33 Å [distorted icosahedron]", "Zn3": "4 Co at 2.48 Å, 4 Zn (2 at 2.58 and 2 at 2.60 Å) and 4 La (2 at 3.38 and 2 at 3.41 Å) [icosahedron]"}, "lowest_mixture_of_other_formulas": [{"formula": "LaZn4", "space_group": "Cmcm", "share_of_atoms": 0.417, "formation_energy_eV_per_atom": -0.372, "structure_is_from": "the Materials Project"}, {"formula": "Co", "share_of_atoms": 0.333}, {"formula": "LaZn2", "space_group": "Imma", "share_of_atoms": 0.25, "formation_energy_eV_per_atom": -0.4, "structure_is_from": "the Materials Project"}], "energy_above_that_mixture_meV_per_atom": 134}, "notes_on_the_results": {"notes": ["The crystal's relaxation began in space group P6/mmm with 6 atoms in the primitive cell, and didn't keep that symmetry.", "No other structure of this formula was found to lie lower."]}, "run_times": {"relaxation_and_ground_state": ["The learned potential PET-OMat, first guess at the structure, which DFT may not use (6 atoms): 9 s on 4 vCPUs (AMD EPYC).", "r²SCAN single point, 10 runs (spin-polarised): from 13 s (6 atoms, 490 k-points, light settings) to 48 s (6 atoms, 1,200 k-points) on 4 vCPUs (AMD EPYC), summing to 4.1 min.", "r²SCAN relaxation (6 atoms, 441 k-points, spin-polarised, 6 steps): 87 s on 4 vCPUs (AMD EPYC).", "r²SCAN single point (6 atoms, 441 k-points, light settings): 7 s on 4 vCPUs (AMD EPYC).", "r²SCAN single point, 14 runs (spin-polarised): from 11 s (12 atoms, 216 k-points, light settings) to 1.8 min (24 atoms, 432 k-points) on 16 vCPUs (AMD EPYC), summing to 8.0 min.", "r²SCAN relaxation, 6 runs (spin-polarised): from 20 s (12 atoms, 210 k-points, 6 steps) to 2.3 min (24 atoms, 432 k-points, 4 steps) on 16 vCPUs (AMD EPYC), summing to 7.1 min.", "r²SCAN single point with band energies (24 atoms, 432 k-points, bands at 112 k-points, spin-polarised): 93 s on 16 vCPUs (AMD EPYC).", "Together these used 4.8 vCPU-hours."]}}